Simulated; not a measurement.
{"material": "amorphous SiO₂/largely crystalline HfO₂ with an oxide layer of 75% Pa and 25% Nb", "family": "dipole layers between amorphous silica and largely crystalline hafnia", "design": {"dopant": "Nb", "codopant": "Pa", "share": 75}, "added_cations_1e14_per_cm2": {"Nb": 1.81, "Pa": 5.44}, "method": "Learned potentials made this structure. NEP89 quenched the two films, and PET-MAD relaxed them, and then, with every mass set to 25 u, melted the middle of the stack at 5000 K, held it at 3200 K for 4.5 ps, cooled it to 1400 K in 9 ps and then to 100 K, and relaxed it. r²SCAN at 500 eV (PAW, Γ point, dipole correction) then relaxed it for up to 12 steps, towards 0.12 eV/Å. Atoms tagged 0 stayed where the potentials put them, and those tagged 2 moved as one body. The undoped stacks' and crystalline oxides' values were calculated beforehand in the DFT code, with the same PAW files. A threshold shift is the vacuum step of a blank, which is the same stack with a layer of HfO₂, less this stack's.", "check_against_measurements": "This method missed its check: for six elements, differences between mean shifts were 0.32 V off, where 0.25 was allowed and predicting no change gives 0.44. That supports a large change's direction, and not its size. The other quantities are unchecked. No measured shift was compared for Nb. No measured shift was compared for Pa.", "limits": "There is no silicon channel, gate metal or fixed charge, and the layer was put at the interface by hand. The potentials have no explicit long-range electrostatics. PET-MAD's energies favour large dipoles more than r²SCAN's do, so it probably exaggerates differences between layers. The slab's free faces can set its gap. The melt's height is fixed by an assumed volume for each oxide, which the added thickness mostly repeats.", "note": "This is one small glass. Its step scatters from glass to glass by 0.6 to 1.2 V, depending on the layer, so only the mean of many is a prediction. A state's shares are as the DFT code divides it among the atoms, and another division would give other shares.", "zero_of_the_shifts": "The blank only adds HfO₂ to HfO₂, which should shift nothing, yet its vacuum step lies 0.26 ± 0.05 V from that of the stack with no layer, for an unknown cause. So the zero of these shifts is unsure by about that much, and those from the blank were mostly more negative than the measured ones. This layer's mean shift is negative from the blank and positive from the stack with no layer, so the calculation doesn't show which way it moves a threshold.", "threshold_shift_of_all_cells_V": {"mean": -0.155, "standard_error": 0.06, "cells": 128, "mean_from_the_stack_with_no_layer": 0.11}, "r2SCAN": {"vacuum_step_hafnia_less_silica_eV": -2.287, "slab_gap_eV": 3.193, "highest_filled_state_shares": {"O": 0.93, "Si": 0.03, "Hf": 0.0, "Pa": 0.04, "Nb": 0.0}, "lowest_empty_state_shares": {"O": 0.12, "Si": 0.0, "Hf": 0.01, "Pa": 0.87, "Nb": 0.01}, "threshold_shift_V": 0.948, "largest_force_left_eV_per_angstrom": 0.093, "dopants": {"Nb": {"effective_coordination_number": 4.49, "oxygen_bond_angstrom": 1.889, "share_of_its_oxygens_on_Si": 0.1, "share_of_its_oxygens_on_Hf": 0.6}, "Pa": {"effective_coordination_number": 5.23, "oxygen_bond_angstrom": 2.172, "share_of_its_oxygens_on_Si": 0.5, "share_of_its_oxygens_on_Hf": 0.4}}, "Si_O_Si_bridges": 39, "oxygens_on_one_Si": 18, "O_O_bonds": 0}, "structure_from_the_learned_potentials": {"cell_angstrom": [10.5, 10.5, 30.0], "elements": "O Si O O O O Si O O O Si O O O Si O O Si O Si O Si O O O Si O Si Si O Si Si O O O O Si O O O O O Si O O O O O Si Si Si Si O O O O O O O O Si O O Si Si Si O O Si O Si O Hf O O O Hf Hf Hf O O O Hf Hf O O O Hf Hf O O Hf O O O O Hf O O Hf Hf Hf O O O O O O Hf O Hf O O O O O Hf O Hf Hf O Hf O Hf O O O O O O Hf O Hf O O O O O Hf Hf O O O O O O Pa Nb O O Pa O O O O O Pa O O O O Pa O Pa O Nb O O Pa O O O", "tags": "1010111101100101101110101000101111011100001000010010101001000001011011002222222111221221121211111221122211222111212121212121212122112212121112111111111111111111111111111111", "positions_angstrom": [[4.696, 7.747, 14.187], [9.276, 6.598, 8.838], [1.288, 0.13, 10.593], [2.996, 5.014, 5.121], [10.261, 0.544, 12.872], [9.32, 5.104, 12.761], [0.909, 4.957, 14.896], [3.714, 10.337, 15.322], [1.563, 6.036, 6.852], [8.81, 6.314, 10.36], [0.03, 0.958, 11.316], [9.256, 2.443, 7.406], [2.486, 1.594, 8.846], [6.02, 2.552, 17.507], [8.118, 1.306, 7.295], [9.119, 0.77, 10.517], [7.698, 5.383, 14.883], [5.619, 5.34, 8.392], [3.826, 0.7, 11.047], [2.756, 0.381, 9.883], [6.132, 10.427, 17.427], [3.418, 9.474, 7.375], [7.532, 2.994, 10.623], [8.483, 7.932, 8.32], [5.136, 3.109, 11.586], [4.455, 5.193, 5.824], [5.246, 6.572, 5.462], [1.819, 4.564, 6.189], [5.156, 10.443, 11.597], [4.248, 5.209, 7.482], [6.36, 4.035, 11.086], [1.005, 3.745, 10.301], [0.157, 6.373, 14.797], [0.536, 5.197, 10.848], [0.328, 7.123, 8.785], [8.265, 2.966, 13.812], [2.292, 6.729, 16.767], [2.572, 3.664, 10.663], [0.644, 3.569, 8.693], [4.739, 2.2, 7.538], [10.146, 8.079, 6.411], [4.772, 8.794, 6.8], [9.876, 6.062, 11.594], [6.522, 4.073, 7.873], [7.016, 1.912, 6.261], [3.622, 9.763, 8.978], [6.17, 6.789, 7.92], [6.541, 0.485, 11.012], [5.922, 2.996, 6.782], [5.887, 7.631, 6.547], [7.647, 1.396, 10.274], [8.675, 8.676, 6.894], [1.968, 5.219, 16.156], [8.685, 10.321, 6.943], [0.332, 2.555, 11.199], [0.257, 4.085, 6.086], [2.465, 3.141, 6.71], [10.268, 7.479, 12.265], [2.119, 8.528, 7.228], [7.323, 1.287, 8.71], [10.026, 3.853, 7.539], [3.101, 0.407, 6.642], [5.366, 3.873, 5.522], [4.442, 0.941, 14.361], [0.922, 7.451, 7.291], [6.525, 1.268, 16.594], [5.186, 0.121, 13.193], [9.201, 5.213, 7.94], [8.003, 4.567, 13.524], [5.751, 5.117, 9.993], [3.167, 1.871, 7.39], [7.318, 8.254, 6.057], [9.722, 2.45, 23.349], [8.367, 9.453, 24.81], [3.116, 5.949, 24.819], [8.367, 5.949, 24.811], [9.735, 5.948, 23.342], [7.065, 4.197, 24.448], [9.734, 9.451, 23.341], [7.017, 6.078, 21.072], [3.232, 2.462, 16.787], [3.995, 0.927, 19.166], [1.82, 7.699, 24.449], [7.072, 7.7, 24.44], [1.596, 2.525, 20.964], [8.308, 0.713, 22.859], [5.917, 2.452, 24.877], [0.206, 2.503, 19.306], [8.232, 7.662, 20.641], [3.058, 4.192, 22.868], [1.692, 6.895, 18.234], [1.812, 0.701, 24.456], [9.579, 5.918, 21.109], [4.184, 9.596, 21.15], [6.125, 5.299, 17.428], [3.814, 5.998, 12.012], [5.274, 9.75, 19.173], [0.664, 2.45, 24.879], [5.587, 4.197, 23.064], [5.771, 5.917, 19.434], [2.757, 4.29, 20.673], [4.482, 5.95, 23.347], [0.339, 4.197, 23.066], [5.927, 5.955, 24.869], [3.931, 6.603, 16.854], [6.454, 1.1, 20.005], [3.071, 7.702, 22.865], [5.586, 0.704, 23.065], [4.47, 2.451, 23.356], [0.689, 9.508, 17.599], [2.798, 0.79, 20.795], [1.72, 9.189, 20.551], [5.928, 9.448, 24.87], [2.234, 8.444, 12.925], [5.597, 7.701, 23.053], [9.452, 0.562, 19.254], [7.065, 0.702, 24.448], [4.568, 4.437, 14.587], [4.482, 9.451, 23.349], [0.214, 5.829, 19.166], [3.108, 2.452, 24.837], [3.114, 7.64, 20.729], [8.309, 4.191, 22.86], [8.269, 4.33, 20.812], [0.675, 5.953, 24.873], [1.427, 4.15, 19.084], [3.116, 9.453, 24.821], [4.154, 2.515, 21.194], [0.338, 0.704, 23.065], [3.057, 0.713, 22.87], [5.267, 2.553, 19.394], [4.245, 5.858, 21.194], [1.814, 4.197, 24.455], [8.359, 2.452, 24.828], [4.727, 7.697, 19.466], [0.349, 7.7, 23.056], [6.566, 3.95, 19.933], [8.322, 7.702, 22.855], [8.156, 0.499, 20.782], [4.414, 8.507, 16.095], [7.019, 9.251, 20.356], [0.674, 9.447, 24.872], [2.185, 7.992, 15.741], [9.457, 9.436, 21.26], [8.092, 1.294, 16.171], [9.408, 4.126, 19.188], [0.37, 8.43, 14.127], [0.224, 9.545, 19.345], [6.353, 7.962, 16.275], [1.767, 4.637, 13.569], [3.472, 3.872, 12.612], [0.798, 0.338, 15.251], [4.946, 8.836, 11.382], [9.215, 8.504, 15.219], [9.62, 6.008, 17.372], [6.824, 4.832, 12.415], [4.468, 4.255, 16.543], [1.451, 0.758, 19.278], [9.886, 7.823, 19.362], [3.383, 1.998, 13.784], [7.415, 7.048, 18.811], [9.704, 1.736, 14.825], [0.45, 2.004, 17.351], [2.114, 0.667, 16.992], [1.752, 6.106, 20.717], [3.914, 7.732, 12.572], [0.027, 3.636, 15.179], [4.137, 4.325, 19.027], [7.972, 6.777, 16.546], [5.637, 1.586, 15.255], [9.176, 2.41, 21.141], [3.692, 9.362, 17.781]]}, "structure_after_r2SCAN": {"cell_angstrom": [10.5, 10.5, 30.0], "elements": "O Si O O O O Si O O O Si O O O Si O O Si O Si O Si O O O Si O Si Si O Si Si O O O O Si O O O O O Si O O O O O Si Si Si Si O O O O O O O O Si O O Si Si Si O O Si O Si O Hf O O O Hf Hf Hf O O O Hf Hf O O O Hf Hf O O Hf O O O O Hf O O Hf Hf Hf O O O O O O Hf O Hf O O O O O Hf O Hf Hf O Hf O Hf O O O O O O Hf O Hf O O O O O Hf Hf O O O O O O Pa Nb O O Pa O O O O O Pa O O O O Pa O Pa O Nb O O Pa O O O", "tags": "1010111101100101101110101000101111011100001000010010101001000001011011002222222111221221121211111221122211222111212121212121212122112212121112111111111111111111111111111111", "positions_angstrom": [[4.768, 7.807, 14.082], [9.276, 6.598, 8.838], [1.368, 0.164, 10.649], [2.996, 5.014, 5.121], [10.33, 0.653, 12.874], [9.436, 5.096, 12.712], [1.074, 4.994, 14.792], [3.822, 10.416, 15.266], [1.563, 6.036, 6.852], [8.828, 6.317, 10.366], [0.116, 1.031, 11.31], [9.256, 2.443, 7.406], [2.486, 1.594, 8.846], [6.144, 2.645, 17.382], [8.118, 1.306, 7.295], [9.229, 0.83, 10.473], [7.822, 5.408, 14.819], [5.619, 5.34, 8.392], [3.933, 0.756, 10.988], [2.807, 0.4, 9.882], [6.186, 10.525, 17.329], [3.418, 9.474, 7.375], [7.67, 3.033, 10.572], [8.483, 7.932, 8.32], [5.262, 3.103, 11.517], [4.455, 5.193, 5.824], [5.246, 6.572, 5.462], [1.819, 4.564, 6.189], [5.255, 10.483, 11.535], [4.248, 5.209, 7.482], [6.482, 4.045, 11.038], [1.079, 3.8, 10.26], [0.374, 6.419, 14.633], [0.611, 5.255, 10.8], [0.328, 7.123, 8.785], [8.422, 2.973, 13.832], [2.43, 6.786, 16.665], [2.661, 3.75, 10.568], [0.644, 3.569, 8.693], [4.739, 2.2, 7.538], [10.146, 8.079, 6.411], [4.772, 8.794, 6.8], [9.943, 6.092, 11.553], [6.522, 4.073, 7.873], [7.016, 1.912, 6.261], [3.622, 9.763, 8.978], [6.17, 6.789, 7.92], [6.672, 0.534, 11.047], [5.922, 2.996, 6.782], [5.887, 7.631, 6.547], [7.745, 1.43, 10.247], [8.675, 8.676, 6.894], [2.134, 5.263, 16.056], [8.685, 10.321, 6.943], [0.45, 2.617, 11.2], [0.257, 4.085, 6.086], [2.465, 3.141, 6.71], [10.321, 7.514, 12.227], [2.119, 8.528, 7.228], [7.323, 1.287, 8.71], [10.026, 3.853, 7.539], [3.101, 0.407, 6.642], [5.366, 3.873, 5.522], [4.545, 0.996, 14.274], [0.922, 7.451, 7.291], [6.623, 1.342, 16.489], [5.252, 0.105, 13.141], [9.201, 5.213, 7.94], [8.13, 4.554, 13.48], [5.83, 5.143, 9.991], [3.167, 1.871, 7.39], [7.318, 8.254, 6.057], [9.788, 2.516, 23.181], [8.433, 9.52, 24.641], [3.182, 6.016, 24.651], [8.432, 6.015, 24.642], [9.801, 6.014, 23.174], [7.131, 4.263, 24.28], [9.8, 9.517, 23.172], [7.093, 6.14, 20.923], [3.382, 2.481, 16.707], [4.048, 0.982, 19.006], [1.886, 7.765, 24.281], [7.138, 7.766, 24.272], [1.668, 2.585, 20.787], [8.374, 0.78, 22.691], [5.983, 2.518, 24.709], [0.283, 2.567, 19.119], [8.312, 7.714, 20.478], [3.124, 4.258, 22.7], [1.857, 6.942, 18.15], [1.878, 0.768, 24.288], [9.655, 5.972, 20.944], [4.267, 9.664, 20.989], [6.223, 5.358, 17.286], [3.909, 6.064, 11.94], [5.355, 9.804, 19.06], [0.73, 2.516, 24.71], [5.653, 4.263, 22.896], [5.845, 5.958, 19.288], [2.83, 4.346, 20.506], [4.548, 6.016, 23.178], [0.405, 4.263, 22.898], [5.993, 6.021, 24.701], [4.065, 6.66, 16.738], [6.497, 1.149, 19.914], [3.137, 7.768, 22.696], [5.652, 0.77, 22.896], [4.536, 2.517, 23.187], [0.811, 9.518, 17.505], [2.87, 0.847, 20.638], [1.802, 9.265, 20.429], [5.994, 9.514, 24.702], [2.312, 8.503, 12.835], [5.663, 7.767, 22.884], [9.519, 0.632, 19.077], [7.131, 0.769, 24.28], [4.654, 4.52, 14.463], [4.548, 9.518, 23.18], [0.287, 5.896, 18.998], [3.174, 2.519, 24.669], [3.175, 7.684, 20.548], [8.375, 4.257, 22.692], [8.35, 4.386, 20.644], [0.741, 6.019, 24.705], [1.499, 4.216, 18.924], [3.182, 9.519, 24.652], [4.22, 2.582, 21.034], [0.404, 0.77, 22.897], [3.123, 0.78, 22.702], [5.344, 2.596, 19.257], [4.321, 5.91, 21.02], [1.88, 4.263, 24.287], [8.425, 2.518, 24.66], [4.828, 7.752, 19.328], [0.415, 7.766, 22.888], [6.624, 3.994, 19.823], [8.388, 7.768, 22.687], [8.238, 0.574, 20.614], [4.551, 8.542, 15.965], [7.127, 9.312, 20.161], [0.74, 9.513, 24.704], [2.279, 8.033, 15.638], [9.535, 9.515, 21.095], [8.197, 1.309, 16.12], [9.481, 4.174, 19.013], [0.482, 8.472, 14.054], [0.295, 9.618, 19.224], [6.466, 8.066, 16.212], [1.917, 4.613, 13.475], [3.6, 3.91, 12.483], [0.93, 0.338, 15.206], [5.039, 8.882, 11.275], [9.32, 8.473, 15.152], [9.789, 6.101, 17.218], [6.936, 4.805, 12.393], [4.577, 4.292, 16.404], [1.524, 0.812, 19.124], [9.987, 7.88, 19.233], [3.513, 2.07, 13.698], [7.534, 7.055, 18.668], [9.869, 1.788, 14.86], [0.564, 2.02, 17.166], [2.287, 0.651, 16.918], [1.829, 6.153, 20.593], [3.99, 7.801, 12.454], [0.17, 3.708, 15.114], [4.223, 4.374, 18.846], [8.072, 6.818, 16.431], [5.761, 1.657, 15.134], [9.269, 2.472, 20.975], [3.759, 9.417, 17.659]]}, "run_times": ["melt and quench of 2 cells with the learned potential PET-MAD, 64 runs (172 atoms): 2,257 to 5,533 s each on 4 vCPUs (AMD EPYC, Intel Xeon).", "r²SCAN relaxation, 128 runs (172 atoms): 308 to 2,374 s each on 16 vCPUs (AMD EPYC, Intel Xeon).", "HSE06 single point, 4 runs (172 atoms): 555 to 691 s each on 16 vCPUs (AMD EPYC)."]}